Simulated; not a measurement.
{"formula": "Zr3Pd4P4", "space_group": "Immm", "property": "relaxed structure and formation energy", "method": {"name": "r²SCAN", "program": "dft", "known_error": "On compounds other than oxides and halides in our tests, it missed measured formation enthalpies by 0.06 eV per atom and volumes by 1.6% on average. Its competing phases and elements may have used any of our builds. Put on one zero, their energies agreed within 0.13 meV per atom in nine of ten, but about one magnetic run in fifty ended in another state."}, "notes": ["A learned potential took the relaxation's first steps, and DFT finished it. No distortion of lower symmetry was looked for, except any that an order of spins or orbitals brings, so the crystal may be unstable against one.", "The hull is built from a list of measured and predicted phases of these elements, in the same method. Most of those were relaxed by a learned potential and then loosely by DFT, which in a few left the potential's cell as it was.", "In our tests the cohesive energies of 22 transition metals missed by 0.4 eV per atom on average, and a compound carries its elements' errors in proportion.", "The states at the Fermi level are averaged over about 0.1 eV.", "A label such as Zr1 counts that element's sites, in the structure's order.", "Our list of phases has no other structure of this formula, so none was compared."], "structure": {"cell": {"a": 3.642, "b": 7.477, "c": 12.93}, "sites": [["Zr", "2a", 0, 0, 0], ["Zr", "4j", 0.5, 0, 0.3826], ["Pd", "8l", 0, 0.3142, 0.3279], ["P", "4h", 0, 0.2101, 0.5], ["P", "4i", 0, 0, 0.2295]], "relaxed_in": "r²SCAN", "before_relaxation": {"source": "a calculated one from the Alexandria database", "space_group": "Immm", "cell": {"a": 3.645, "b": 7.508, "c": 13.038}, "sites": [["Zr", "2a", 0, 0, 0], ["Zr", "4j", 0.5, 0, 0.3832], ["Pd", "8l", 0, 0.314, 0.3286], ["P", "4h", 0, 0.2081, 0.5], ["P", "4i", 0, 0, 0.2305]]}}, "values": {"formation_energy_eV_per_atom": -0.997, "energy_above_hull_meV_per_atom": 83, "cohesive_energy_eV_per_atom": 5.27, "band_gap_eV": 0.0, "states_at_fermi_level_per_eV_per_atom": 0.28, "unenhanced_sommerfeld_coefficient_mJ_per_K2_per_mol_of_atoms": 0.66, "density_g_per_cm3": 7.77, "volume_Å3_per_atom": 16.0, "magnetic_order": "none", "dimensions_of_bonding": 3, "is_polar": false, "nearest_neighbours_Å": {"Pd–P": 2.36, "Zr–P": 2.69}, "neighbours": {"Zr1": "6 P (4 at 2.83 and 2 at 2.97 Å), 8 Pd at 3.19 Å and 2 Zr at 3.64 Å [ZrP₆ octahedron, angles 80 to 100°]", "Zr2": "6 P (2 at 2.69 and 4 at 2.84 Å), 3 Zr (1 at 3.03 and 2 at 3.64 Å) and 6 Pd at 3.06 Å [distorted ZrP₆ trigonal prism]", "Pd": "4 P (1 at 2.36, 2 at 2.41 and 1 at 2.67 Å), 3 Pd (1 at 2.78 and 2 at 2.88 Å) and 5 Zr (3 at 3.06 and 2 at 3.19 Å)", "P1": "2 Pd at 2.36 Å (141° apart) and 6 Zr (2 at 2.83 and 4 at 2.84 Å)", "P2": "6 Pd (4 at 2.41 and 2 at 2.67 Å) and 3 Zr (2 at 2.69 and 1 at 2.97 Å)"}, "lowest_mixture_of_other_formulas": [{"formula": "Zr5Pd9P7", "space_group": "Amm2", "share_of_atoms": 0.636, "formation_energy_eV_per_atom": -1.007, "structure_is_from": "the Materials Project"}, {"formula": "ZrP", "space_group": "P6_3/mmc", "share_of_atoms": 0.242, "formation_energy_eV_per_atom": -1.557, "structure_is_from": "the Materials Project"}, {"formula": "Pd3P", "space_group": "Pnma", "share_of_atoms": 0.121, "formation_energy_eV_per_atom": -0.509, "structure_is_from": "the Materials Project"}], "energy_above_that_mixture_meV_per_atom": 83}, "notes_on_the_results": {"notes": ["Through its 6 P, Zr1 shares edges with 6 Zr and 8 Pd, and corners with 12 Zr (Zr–P–Zr 137 to 147°) and 4 Pd. Through its 6 P, Zr2 shares faces with 3 Zr, edges with 4 Zr and 6 Pd, and corners with 6 Zr (Zr–P–Zr 137 to 147°) and 8 Pd. Through its 4 P, Pd shares edges with 5 Zr and 3 Pd, and corners with 5 Zr and 10 Pd (Pd–P–Pd 98 to 144°).", "The formation energy is relative to ω-Zr (lower in r²SCAN than its usual form), fcc Pd (ferromagnetic in r²SCAN, unlike the real metal; the moments lower that metal by about 10 meV per Pd atom) and black P (measured enthalpies usually start from red P or else from white P, which lies higher).", "No lower state came from starting with parallel or opposed spins.", "Its electrons could fill whole bands, but these overlap the next by at least 0.77 eV."]}, "run_times": {"relaxation_and_ground_state": ["The learned potential PET-MAD, first guess at the structure, which DFT may not use (11 atoms): 11 s on 4 vCPUs (Intel Xeon).", "r²SCAN single point, 10 runs (11 atoms): from 16 s (240 k-points, light settings) to 56 s (225 k-points, spin-polarised, light settings) on 4 vCPUs (Intel Xeon), summing to 5.5 min.", "r²SCAN single point, 3 runs (22 atoms, 120 k-points, spin-polarised, light settings): 18 to 37 s each on 16 vCPUs (Intel Xeon), summing to 83 s.", "r²SCAN relaxation (11 atoms, 225 k-points, 7 steps): 19 s on 16 vCPUs (Intel Xeon).", "r²SCAN single point with band energies (11 atoms, 288 k-points, bands at 233 k-points): 17 s on 16 vCPUs (Intel Xeon).", "Together these used 55 vCPU-minutes."]}}